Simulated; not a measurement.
{"property": "capture of carriers at a defect's level", "host": "α-quartz SiO₂", "formula": "SiO2", "space_group": "P3_221", "defect": "B on a site of Si next to C on a site of O", "symbol": "B_Si–C_O", "level": "(+1/0)", "series": ["Capture at the levels of B_Si–C_O in α-quartz SiO₂", "Capture at the (+1/0) level of B_Si in α-quartz SiO₂, alone and with a neighbouring defect", "Capture at the (+1/0) level of C_O in α-quartz SiO₂, alone and with a neighbouring defect"], "method": "Every value is calculated by DFT, and not measured, in our plane-wave PAW DFT code. Each is under its method's name: the screened hybrid HSE06; DD-r²SCAN, which is r²SCAN with a share of 1/ε∞ = 0.417 of unscreened exact exchange; the middle-range hybrid HISS; or plain r²SCAN, whose gap is too narrow. The cell has 144 sites, on r²SCAN's lattice, with one mean-value k-point and smooth cutoffs centred on 510 eV (HSE06 and HISS) and 540 eV (DD-r²SCAN and r²SCAN). Each charge's start came from a search of many sites, shapes and spins in r²SCAN and HSE06, on an earlier build. HSE06 relaxed those starts. To find two states that a downhill path joins, one charge's structure is then given the other charge and relaxed. Each method relaxed both states at those spins, and followed each along the line through the minima, with closed shells kept unpolarised. Lower electronic states were searched for at both minima's structures, and not at the other points. The points take a looser SCF tolerance than the default, which moved a test's energy by under 0.2 meV. Where the carrier leaves its orbital on the defect, the difference of the two curves is extended as a straight line. Levels have Kumagai and Oba's correction (Phys. Rev. B 89, 195205), and count from that method's own band edges. The ions beyond the cell are added, as a second vibration that a point charge displaces, to the relaxation energies, Huang–Rhys factors, light, barriers and cross-sections. Cross-sections follow Alkauskas, Yan and Van de Walle (Phys. Rev. B 90, 075202), on each method's anharmonic curves. All take HSE06's electron–phonon coupling with the bands within 26 meV of the edge, uncorrected for the cell's charge, and a point charge's Sommerfeld factor at HSE06's harmonic mean mass. That analysis is by our own code. There is no spin–orbit coupling, dispersion term, vibrational entropy or narrowing of the gap by vibrations.", "lab_check": {"result": "This kind missed most of the marks that were set before it was compared with measurements. Only its levels passed. The figures are HSE06's, mostly for Si, Ge and GaN, and no gate oxide or silicon nitride was checked.", "levels": "Passed in HSE06 and DD-r²SCAN, and missed in the other two. 55 of 57 were found, and missed by 0.13 eV on average (10% of the gap), and by up to 0.67. DD-r²SCAN's missed by 0.13, HISS's by 0.18 and r²SCAN's by 0.28. Differences within a host missed by 0.14 eV, which is 90% of their mean size, though those over 0.2 eV had the right sign in 93% of pairs. The only three in oxides (Ga₂O₃ and ZnO) were all about 0.4 eV too shallow (34 to 71% of their depth). HSE06's gaps of GaN and AlN are 8% too narrow, and the other hybrids' 5 to 16% too wide. Oxides' gaps may be further off.", "relaxation_energies": "Missed. 20 were too large by 0.17 eV on average (53% of the measured mean), as an offset and not a factor, and the other hybrids' were larger still. In GaN about 0.07 eV of that comes from how the measured ones are defined. Changes within a host were good to 28%, and those over 0.1 eV had the right sign in 96% of pairs. Ten phonon energies were 37% too low, largely as they leave out the ions beyond the cell.", "light": "Missed. All 16 energies were too low, by 0.45 eV on average (17%; DD-r²SCAN's missed by 12% and HISS's by 11%) and by up to 1.3 in ZnO, though changes over 0.2 eV within a host all had the right sign. Ten widths in GaN were within 11% on average, but their order was unreliable.", "cross_sections": "Missed badly. 30 of 44 got a value. The 16 that release under three times their relaxation energy were off by a median factor of 10, and by up to 10⁵. The other 14 were off by a median factor of about 6,000, and by up to 10¹⁰ or more, nearly all too low, as were all 7 at attractive centres.", "barriers": "Missed. The cross-sections' own had a value for only 11, which missed by 0.02 eV on average, or as much as their size. Of the 16 classical barriers on the curves, 8 were under 0.1 eV, and the rest were 0.12 to 2.3 eV. So a high barrier or a small cross-section here doesn't show that the real capture is slow."}, "known_error": "A random sample, of 69 levels of 25 defects, was repeated in HSE06 in a cell about twice as large, at one k-point. In gaps over 2 eV the levels moved by 0.3% of the gap on average, the relaxation energies by 1.5% of their mean and the barriers by 5% of theirs. In narrower gaps those were 1.3%, 7% and 27%, the last mostly in a few cases. Cross-sections typically moved under twofold, but at worst by over 10⁵ (in Ge). By the later, fuller set of those repeats, about one in nine distances between the minima, and one in seven Huang–Rhys factors, moved by 10% or more. Searching 26 crossings in all coordinates changed their barriers by about 20% of their mean, and lowered 5 by over 0.1 eV. In a small cell, VASP's HSE06 repeated 172 sums of the two relaxation energies to 0.3% of their mean in the wider gaps, and to 0.5% in the narrower. In one more it ended in another electronic state, and was 55% higher. A barrier that rests on an extended curve is rough. Searching 61 defects again, with three times the random moves, found a lower state at 7 of their 183 stable charges (4%).", "definitions": "Q is the mass-weighted distance along the straight line from the higher charge's minimum (x = 0) to the lower's (x = 1). A charge's relaxation energy is its energy at the other's structure above its own minimum. Its phonon energy is from the cell's curvature along Q about that minimum, and its Huang–Rhys factor counts the phonons in its relaxation. A barrier on the curves is the least classical energy at which the two states meet, with the carrier at its band's edge. Tunnelling or a crossing off the line can make a real activation energy far lower, and a repulsive centre's field adds to it. Marcus's is (released − λ)²/4λ, for the mean relaxation energy λ, where the two are within twofold. A capture is inverted if it releases more than the final charge's relaxation energy. Light's energies are vertical ones, between the level and that band's edge. They're given where they lie in the gap and both charges keep the carrier on the defect, and don't show that it glows. A width is at half height, for a Gaussian. It takes one vibration along the line for all those in the cell, and so is narrower than they would give wherever soft and stiff ones both take part. A cross-section is for direct capture by many phonons alone, into one final structure, and is the coefficient over √(3kT/m), with the density-of-states mass. It leaves out capture through excited or hydrogen-like states, other vibrations, Auger capture and light, so a real one can be far larger. The carrier is taken to be in its band, though many oxides trap holes by themselves. A host's atom between the sites, with an empty site beside it, has sometimes just swung aside by about 1 Å, with its bonds whole. A small v is a vacancy.", "notes_with_values_in_HSE06_unless_they_name_another_method": ["Some of these results are doubtful; see the notes after them."], "band_gap_eV": {"HSE06": 7.82, "DD-r²SCAN": 10.58, "HISS": 8.97, "r²SCAN": 6.61}, "level_above_valence_band_eV": {"HSE06": 3.42, "DD-r²SCAN": 4.91, "HISS": 4.0, "r²SCAN": 2.5}, "distance_between_the_minima_u½Å": {"HSE06": 1.61, "DD-r²SCAN": 1.65, "HISS": 1.63, "r²SCAN": 1.64}, "longest_move_of_an_atom_Å": {"HSE06": 0.13, "DD-r²SCAN": 0.13, "HISS": 0.13, "r²SCAN": 0.15}, "part_of_each_relaxation_energy_from_ions_beyond_the_cell_eV": 0.33, "states": [{"charge": 1, "net_spin_μB": 0, "structure_in_HSE06": "One B lies 0.55 Å from a 4-fold site of Si, with 2 O at 1.33 Å and 1 C at 1.60 Å. A 2-fold site of O is empty, 1.27 Å from the C and 1.90 Å from the B. Those two atoms are 1.60 Å apart.", "relaxation_energy_eV": {"HSE06": 1.4, "DD-r²SCAN": 1.51, "HISS": 1.49, "r²SCAN": 1.32}, "phonon_energy_meV": {"HSE06": 58, "DD-r²SCAN": 60, "HISS": 60, "r²SCAN": 55}, "Huang_Rhys_factor": {"HSE06": 21.0, "DD-r²SCAN": 22.0, "HISS": 22.0, "r²SCAN": 21.0}}, {"charge": 0, "net_spin_μB": 1, "structure_in_HSE06": "One C lies between the sites, with 1 O at 1.38 Å, 1 B at 1.55 Å and 1 Si at 1.86 Å. One B lies 0.54 Å from a 4-fold site of Si, with 2 O at 1.35 to 1.36 Å and 1 C at 1.55 Å. A 2-fold site of O is empty, 1.18 Å from the C and 1.85 Å from the B. Those two atoms are 1.55 Å apart.", "relaxation_energy_eV": {"HSE06": 1.47, "DD-r²SCAN": 1.57, "HISS": 1.54, "r²SCAN": 1.41}, "phonon_energy_meV": {"HSE06": 63, "DD-r²SCAN": 64, "HISS": 64, "r²SCAN": 60}, "Huang_Rhys_factor": {"HSE06": 21.0, "DD-r²SCAN": 22.0, "HISS": 22.0, "r²SCAN": 21.0}}], "electron_capture": {"reaction": "B_Si–C_O(+1) + e⁻ → B_Si–C_O(0)", "centre": "attractive", "energy_released_eV": {"HSE06": 4.4, "DD-r²SCAN": 5.67, "HISS": 4.97, "r²SCAN": 4.11}, "barrier_rests_on_an_extended_curve_in": "r²SCAN", "barrier_on_the_curves_eV": {"DD-r²SCAN": "over 2.5"}, "Marcus's_barrier_eV": {"HSE06": 1.54, "DD-r²SCAN": "over 2.5", "HISS": 1.97, "r²SCAN": 1.38}, "emitted_light_eV": {"HSE06": 2.94, "DD-r²SCAN": 4.11, "HISS": 3.43, "r²SCAN": 2.7}, "its_width_at_0_K_eV": {"HSE06": 0.78, "DD-r²SCAN": 0.8, "HISS": 0.8, "r²SCAN": 0.76}, "absorbed_light_that_frees_the_carrier_eV": {"HSE06": 5.8, "DD-r²SCAN": 7.19, "HISS": 6.46, "r²SCAN": 5.43}, "doubts_on_the_cross_section": "In HSE06 the capture releases over three times its relaxation energy, where one vibration gives far too little, and other routes usually take over. An attractive centre often captures much faster through its hydrogen-like states.", "direct_multiphonon_cross_section_at_300_K_cm²": {"HSE06": "under 1e-24", "DD-r²SCAN": "under 1e-24", "HISS": "under 1e-24", "r²SCAN": 3.1e-24}, "in_HSE06": {"coupling_eV_per_u½Å": 0.0046, "coupling_taken_at": "B_Si–C_O(0)", "Sommerfeld_factor_at_300_K": 25.0}}, "hole_capture": {"reaction": "B_Si–C_O(0) + h⁺ → B_Si–C_O(+1)", "centre": "neutral", "energy_released_eV": {"HSE06": 3.42, "DD-r²SCAN": 4.91, "HISS": 4.0, "r²SCAN": 2.5}, "Marcus's_barrier_eV": {"HSE06": 0.69, "DD-r²SCAN": 1.84, "HISS": 1.02, "r²SCAN": 0.23}, "emitted_light_eV": {"HSE06": 2.02, "DD-r²SCAN": 3.39, "HISS": 2.51, "r²SCAN": 1.17}, "its_width_at_0_K_eV": {"HSE06": 0.75, "DD-r²SCAN": 0.78, "HISS": 0.78, "r²SCAN": 0.71}, "absorbed_light_that_frees_the_carrier_eV": {"HSE06": 4.88, "DD-r²SCAN": 6.47, "HISS": 5.54, "r²SCAN": 3.91}, "direct_multiphonon_cross_section_at_300_K_cm²": {"HSE06": 4.4e-22, "DD-r²SCAN": "under 1e-24", "HISS": 4.3e-24, "r²SCAN": 4.5e-19}, "in_HSE06": {"coupling_eV_per_u½Å": 0.011, "coupling_taken_at": "B_Si–C_O(0)", "Sommerfeld_factor_at_300_K": 1.0, "coefficient_at_300_K_cm³_per_s": 2.5e-15, "cross_section_cm²": {"150 K": 2.8e-22, "450 K": 1.2e-21}, "its_activation_energy_near_300_K_eV": 0.05}}, "agreement_between_methods": {"the_level_lies": {"in the gap's lower half": "HSE06, DD-r²SCAN, HISS and r²SCAN"}, "the_lower_barrier_on_the_curves_is": {"the hole's": "HSE06, DD-r²SCAN, HISS and r²SCAN"}, "the_electron's_capture_is": {"inverted": "HSE06, DD-r²SCAN, HISS and r²SCAN"}, "the_hole's_capture_is": {"inverted": "HSE06, DD-r²SCAN, HISS and r²SCAN"}, "range_of_λ_among_the_hybrids_as_percent_of_its_mean": 7}, "atoms_in_HSE06": {"orbital_that_takes_the_carrier": "By Löwdin's projections at x = 0.5 and one k-point, which can make like atoms differ, it has 66% on C1 (mostly p) and 18% on O1 (mostly p), and 0% on the half of the atoms that is furthest from the defect.", "bonds_and_near_distances_that_change_most_Å_from_+1_to_0": ["Si2–O1 1.769 → 1.630", "Si1–C1 1.990 → 1.858", "O1–C1 1.264 → 1.378", "C1–B1 1.596 → 1.553", "O5–Si2 1.599 → 1.627", "Si2–O6 1.587 → 1.614"], "columns": "atom | place at x = 0, in Å from the defect's middle | move to x = 1, in Å | moments at x = 0 and 1, in μB | Bader charges likewise", "nearest_atoms": ["C1 | -0.03 -0.34 -0.64 | -0.07 0.06 0.04 | 0.00 0.60 | -0.17 -0.83", "B1 | 0.30 -0.52 0.91 | -0.03 0.05 -0.01 | 0.00 0.05 | 2.33 2.32", "O2 | 1.60 -0.41 1.17 | -0.01 -0.03 0.01 | 0.00 0.02 | -1.63 -1.65", "O3 | -0.68 -0.90 1.73 | 0.04 0.06 0.10 | 0.00 0.02 | -1.63 -1.65", "Si1 | -1.03 1.16 -1.50 | 0.02 -0.06 0.03 | 0.00 0.09 | 3.25 3.25", "O4 | -1.68 2.11 -0.39 | -0.03 0.01 -0.03 | 0.00 0.00 | -1.67 -1.68", "Si2 | 1.29 -2.77 -1.55 | -0.07 0.08 0.02 | 0.00 0.02 | 3.33 3.34", "O5 | 2.04 -3.35 -0.26 | 0.00 0.02 -0.02 | 0.00 0.00 | -1.67 -1.67", "O6 | 2.31 -2.18 -2.62 | -0.02 -0.04 -0.02 | 0.00 0.01 | -1.66 -1.67"]}, "curves_in_HSE06": {"columns": "x | Q in u½Å | the cell's energy in eV above its own minimum, of B_Si–C_O(+1) | of B_Si–C_O(0). Brackets mark a point that the curve leaves out, as one charge's electrons are changing their state there or before it, and a dash one that wasn't obtained.", "points": ["-1.60 | -2.57 | 2.597 | (6.744)", "-1.17 | -1.88 | 1.398 | 4.985", "-0.76 | -1.23 | 0.598 | 3.368", "-0.37 | -0.59 | 0.138 | 2.068", "0.00 | 0.00 | 0.000 | 1.133", "0.25 | 0.40 | 0.065 | 0.647", "0.50 | 0.80 | 0.263 | 0.292", "0.75 | 1.21 | 0.596 | 0.074", "1.00 | 1.61 | 1.066 | 0.000", "1.34 | 2.16 | 1.945 | 0.147", "1.69 | 2.72 | 3.109 | 0.610", "2.04 | 3.28 | 4.547 | 1.411", "2.40 | 3.85 | 6.287 | 2.612"]}, "host_crystal": {"primitive_cell_Å": ["4.9192 0.0000 0.0000", "-2.4596 4.2602 0.0000", "0.0000 0.0000 5.4160"], "supercell_matrix": [[-2, 1, 0], [-2, -3, 0], [2, 1, 2]], "nearest_image_Å": 13, "means_over_directions_in_r²SCAN": {"optical_permittivity": 2.4, "static_permittivity": 4.5, "mean_longitudinal_optical_phonon_meV": 124}, "masses_of_one_band_and_valley_in_HSE06": {"electron": {"density_of_states": 0.49, "harmonic_mean": 0.49}, "hole": {"density_of_states": 4.2, "harmonic_mean": 3.0}}}, "notes_on_the_results": {"notes_with_values_in_HSE06_unless_they_name_another_method": ["In B_Si–C_O(+1), C has left its site.", "In B_Si–C_O(0), C has left its site.", "A level that involves a strongly relaxed state can depend on the cell. "]}, "run_times": ["HSE06 relaxation and search for lower electronic states in our DFT code, 3 runs (144 atoms): 17 to 22 s each on one H100.", "HSE06 in our DFT code: both charges' relaxations, the points of both curves, and the searches for lower electronic states (144 atoms): 164 s on one H100.", "HSE06 relaxation of the perfect supercell, and band edges in the primitive cell, in our DFT code (144 atoms): 15 s on one H200.", "HSE06 electron–phonon couplings with the band edges in our DFT code (144 atoms): 118 s on one H100.", "DD-r²SCAN in our DFT code: both charges' relaxations, the points of both curves, and the searches for lower electronic states (144 atoms): 172 s on one H100.", "DD-r²SCAN relaxation of the perfect supercell, and band edges in the primitive cell, in our DFT code (144 atoms): 14 s on one H200.", "HISS in our DFT code: both charges' relaxations, the points of both curves, and the searches for lower electronic states (144 atoms): 172 s on one H100.", "HISS relaxation of the perfect supercell, and band edges in the primitive cell, in our DFT code (144 atoms): 24 s on one H200.", "r²SCAN in our DFT code: both charges' relaxations, the points of both curves, and the searches for lower electronic states (144 atoms): 630 s on 32 vCPUs (AMD EPYC 9755).", "r²SCAN relaxation of the perfect supercell, and band edges in the primitive cell, in our DFT code (144 atoms): 10 s on 32 vCPUs (AMD EPYC)."]}